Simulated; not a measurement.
{"formula": "ScAgAl2", "space_group": "P4/mmm", "property": "optical response and colour of a metal", "method": {"name": "r²SCAN", "program": "dft", "known_error": "In our tests on 21 metals, its reflectance near 633 nm missed the measured one by 4 percentage points in the median, but by 19 to 28 in copper, TiN and AuAl₂, and in an earlier test by 38 in VN."}, "notes": ["The spectrum is that of independent particles, without local fields or spin–orbit coupling. The free electrons' damping isn't calculated, but taken as 0.1 eV. The transitions between bands are smeared by 0.1 eV, and their lifetimes, which would smooth peaks and dips, are left out.", "A reflectance is a flat surface's at normal incidence, and the colour is that of its mirror reflection in daylight. They and ε are means over polarisations. The film is free-standing and has that mean ε, and the sunlight is AM1.5G. The sphere is far smaller than the wavelength, and a value for a range is a mean over photon energy.", "r²SCAN puts the filled d bands of Ag too high, so any transitions from them begin too low, in a true metal by some tenths of an eV.", "The lowest plasmon is taken as the first energy at which ε₁ rises through zero with an ε₂ under 2, or under 5 if that zero is sharp. The strongest peak of energy loss can lie far higher. Over 8 eV ε₁ often grazes zero, so the plasmon can be many eV wide, and another zero could have counted. Its energy hasn't been tested against measurement."], "values": {"unscreened_plasma_energy_of_free_electrons_eV": 5.8, "polarisation_of_plasmon_and_onset": "none, as they are those of the mean ε", "lowest_plasmon_eV": 14.23, "interband_onset_eV": null, "reflectance_percent": {"450 nm": 54, "550 nm": 53, "633 nm": 54, "650 nm": 53}, "permittivity_at_633_nm": {"ε1": -1.7, "ε2": 18}, "interband_ε2": {"0.5 eV": 29, "0.75 eV": 43, "1 eV": 31, "1.25 eV": 20, "1.5 eV": 17, "2 eV": 18, "3 eV": 10, "5 eV": 11}, "plasmonic_quality_−ε1/ε2_at_633_nm": 0.09, "colour_CIELAB": {"L*": 78, "a*": 0, "b*": -1, "C*": 1}, "sunlight_absorbed_by_an_opaque_piece_percent": 38, "daylight_through_a_10_nm_film_percent": 26, "width_of_hyperbolic_range_eV": 0.0, "absorption_of_a_small_sphere_in_water_um2_per_um3": {"400 to 700 nm": 18, "700 to 1350 nm": 6.4}, "mean_interband_ε2_from_800_to_2500_nm": 29}, "structure": {"cell": {"a": 4.136, "c": 4.118}, "sites": [["Sc", "1a", 0, 0, 0], ["Ag", "1c", 0.5, 0.5, 0], ["Al", "2e", 0, 0.5, 0.5]], "relaxed_in": "r²SCAN", "starting_structure": "a calculated one from the Alexandria database"}, "ground_state": {"method": "r²SCAN", "program": "dft", "energy_above_hull_meV_per_atom": 57, "magnetic_order": "none"}, "notes_on_the_results": {"notes": ["The mean ε₁ first rises through zero at 3.60 eV, but with an ε₂ of 9.0 that is too damped to count as a plasmon. The lowest zero that is sharp, or has little loss, is the plasmon at 14.23 eV.", "Up to 8 eV, the mean ε₂ of the transitions between bands has local peaks of 43 at 0.8 eV and 12 at 4.2 eV. It is already over 1 at 0.3 eV, the lowest energy that is looked at, so no onset is given. A clear window, in which it stays under 1 just above the plasmon, is looked for only where the plasmon lies under 5 eV.", "At 633 nm, depending on the polarisation, it reflects 56% across c and 50% along c, a contrast of 6 points.", "Between 0.5 and 5 eV, a small sphere of it in water absorbs with its most prominent peak at 3.52 eV, where its cross-section for each volume is 39 μm² per μm³ and ε is −1.1 + 7.9i for the polarisation that absorbs most. By 5 eV that cross-section has risen further, to 50. The sphere's plasmon needs ε₁ near −3.5 and a small ε₂.", "From 2.15 eV to 3.67 eV, ε₁ is negative for one polarisation and positive for another, and that is the widest of several such stretches. But to count as hyperbolic it has to be larger in size than ε₂ in both, and no such range is 0.05 eV wide. Within that stretch it comes nearest at 2.36 eV, where ε is −5.7 + 18i across c and 2.4 + 12i along c.", "The remaining notes are on the crystal's structure and ground state.", "Another structure of this formula, one from Alexandria in space group Pnma, lies 38 meV per atom below the crystal."]}, "run_times": {"this_property": ["r²SCAN single point with independent-particle optics (4 atoms, 864 k-points, 47 bands, k·p interpolation between the k-points): 43 s on 4 vCPUs (Intel Xeon)."]}}